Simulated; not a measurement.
{"formula": "Ba2UNpS6", "space_group": "P2_1/c", "property": "effective masses", "method": {"name": "r²SCAN+rVV10 without spin–orbit coupling or phonons, as the bare bands' conductivity masses, averaged over each edge's carriers at 300 K", "program": "The DFT code and BoltzTraP2 26.3.1"}, "notes": ["A carrier's mass is the harmonic mean over directions.", "The distance to the next band is the least at one k-point, among the states within 0.1 eV of the edge.", "A density-of-states mass is that of one band with both spins which would hold as many carriers.", "The moments are held in their order, which a real crystal may have lost at 300 K. Another order, even of nearly the same energy, can halve or double a heavy mass.", "In reality an actinide's 5f bands are much changed by spin–orbit coupling and by correlation, which are left out, so the figures for any edge that is made of them are only a rough guide.", "Coordinates of k are in the reciprocal axes of the conventional cell.", "The remaining notes are on the crystal's structure and ground state.", "A partly filled 5f shell has several states in r²SCAN, and a calculation can end in one that is up to 0.1 eV per atom above the lowest, with another gap and another ranking of the magnetic orders.", "The ground state's moments on uranium and neptunium are the spins alone, without the orbital moments that spin–orbit coupling brings. The real moments on uranium and neptunium, and their order, may be quite different, or they may vanish.", "r²SCAN puts the filled 5f levels of uranium and neptunium too high and the empty ones too low, so the real gap may be much wider than r²SCAN's.", "The ground state's two gaps alone don't show whether spin–orbit coupling has inverted the bands.", "With spin–orbit coupling a gap in r²SCAN+rVV10 is usually too narrow, unless the bands are inverted, so it needn't be nearer the real one than the gap without.", "r²SCAN+rVV10 can choose the wrong magnetic order, or give one to a crystal that really has none."], "caution": "Some of these results are doubtful; see the notes after them.", "values": {"electron_mass_mₑ": 1.1, "electron_masses_by_direction_mₑ": {"along b": 0.7, "at 9° from a": 1.1, "at 9° from the normal to the ab plane": 1.9}, "electron_density_of_states_mass_mₑ": 1.3, "effective_density_of_conduction_states_at_300_K_per_cm3": 3.8e+19, "conduction_bottom_at": "zone-boundary point k = (0, 0.5, 0.5)", "distance_to_the_next_conduction_band_of_its_spin_eV": 0.0, "distance_to_the_conduction_bottom_of_the_other_spin_eV": 0.73, "hole_mass_mₑ": 4.0, "hole_masses_by_direction_mₑ": {"at 8° from the normal to the ab plane": 2.6, "at 8° from a": 4.0, "along b": 8.4}, "hole_density_of_states_mass_mₑ": 2.1, "effective_density_of_valence_states_at_300_K_per_cm3": 7.7e+19, "valence_top_at": "zone-boundary point k = (0.5, 0, 0)", "distance_to_the_next_valence_band_of_its_spin_eV": 0.0, "distance_to_the_valence_top_of_the_other_spin_eV": 1.51}, "structure": {"cell": {"a": 7.192, "b": 7.489, "c": 12.602, "beta": 124.76}, "sites": [["Ba", "4e", 0.2337, 0.0639, 0.7507], ["U", "2a", 0, 0, 0], ["Np", "2d", 0.5, 0, 0.5], ["S", "4e", 0.1457, 0.2071, 0.4525], ["S", "4e", 0.2502, 0.6953, 0.455], ["S", "4e", 0.3333, 0.0217, 0.2442]], "relaxed_in": "r²SCAN+rVV10", "starting_structure": "a calculated one from the Alexandria database"}, "ground_state": {"method": "r²SCAN+rVV10", "program": "dft", "energy_above_hull_meV_per_atom": 0, "magnetic_order": "ferromagnetic"}, "notes_on_the_results": {"notes": ["Spin–orbit coupling, which is left out, takes much of r²SCAN+rVV10's gap, so the real masses may be far from these, and even several times lighter.", "Two bands of one spin meet at the conduction bottom, to within 5 meV.", "HSE06 puts the conduction bottom at zone-boundary point k = (0.5, 0, 0), so the electrons' masses may differ from these.", "The gap of these bands, 0.29 eV, is well under HSE06's, 1.12, so their edges may be other states than the real ones, or have other shapes."], "on_the_method": {"known_error": "We have no test on magnets or on bands as narrow as its holes', whose masses depend strongly on the functional, and whose real carriers often hop as small polarons."}}, "run_times": {"this_property": ["r²SCAN+rVV10 single point with band energies, 6 runs (20 atoms, 72 k-points, spin-polarised): from 6.9 min (bands at 33 k-points) to 22 min (bands at 320 k-points) on 16 vCPUs, summing to 85 min.", "BoltzTraP2, band interpolation and Boltzmann transport (20 atoms, 14 bands, 702 irreducible k-points): 19 s on 4 vCPUs (AMD EPYC).", "Together these used 23 vCPU-hours."]}}